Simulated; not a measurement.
{"formula": "GdCrOSe2", "space_group": "C2/m", "property": "electric field gradients and quadrupole couplings", "method": {"name": "r²SCAN", "program": "dft", "known_error": "In our tests on 74 crystals, none a known magnet or with a U, 83 quadrupole couplings lay typically 10% from the measured ones, but small ones can be far off, and in four salts with nearly degenerate d orbitals Fe's Mössbauer splittings were mostly 1.6 to 3 times too large."}, "notes": ["The gradients are for atoms at rest. Vzz is the tensor's principal value of largest size. A coupling is the size of eQVzz/h, for the isotope's tabulated quadrupole moment Q (Stone, IAEA, INDC(NDS)-0833, 2021). A site's number counts its element's sites in the structure's order.", "Spin–orbit coupling is left out, which can move the gradients at and beside Gd. In our tests it moved some heavy elements' by next to nothing, and Bi's in Bi₂Se₃ by over half.", "The gradient at Gd is less sure than the known error says: in our tests on three metals, Gd's was 0.4 to 1.6 times the measured one.", "The gradients are those of the magnetic state, whose order, uneven filling of the orbitals or slight distortion can give a site a gradient or an asymmetry that the structure's symmetry forbids. Where it makes a site's atoms differ, the largest is given. An NQR line leaves out the hyperfine field of that order, which would split it.", "The remaining notes are on the crystal's structure and ground state.", "r²SCAN can give a metal moments that are too large, or that the real one lacks, and can choose the wrong order."], "caution": "The crystal's structure or ground state is in some doubt; see the notes after the results.", "structure": {"cell": {"a": 11.612, "b": 3.782, "c": 8.149, "beta": 91.19}, "sites": [["Gd", "4i", 0.2278, 0, 0.3087], ["Cr", "2a", 0, 0, 0], ["Cr", "2d", 0, 0.5, 0.5], ["O", "4i", 0.3334, 0, 0.5581], ["Se", "4i", 0.05, 0, 0.7004], ["Se", "4i", 0.3573, 0, 0.9681]], "relaxed_in": "r²SCAN", "starting_structure": "a guess, made by putting other elements into another crystal's structure, and relaxing or resizing it with learned potentials"}, "values": {"sites": {"Gd": {"Vzz_1e21_V_per_m2": 18.3, "asymmetry": 0.12, "isotope": "155Gd", "quadrupole_coupling_size_MHz": 563, "highest_NQR_line_MHz": 282}, "Cr1": {"Vzz_1e21_V_per_m2": 2.88, "asymmetry": 0.3, "isotope": "53Cr", "quadrupole_coupling_size_MHz": 10.4, "highest_NQR_line_MHz": 5.3}, "Cr2": {"Vzz_1e21_V_per_m2": -5.42, "asymmetry": 0.15, "isotope": "53Cr", "quadrupole_coupling_size_MHz": 19.7, "highest_NQR_line_MHz": 9.87}, "O": {"Vzz_1e21_V_per_m2": 3.33, "asymmetry": 0.03, "Vzz_axis": "towards a neighbouring Cr", "isotope": "17O", "quadrupole_coupling_size_MHz": 2.06, "highest_NQR_line_MHz": 0.619}, "Se1": {"Vzz_1e21_V_per_m2": -6.59, "asymmetry": 0.27}, "Se2": {"Vzz_1e21_V_per_m2": -8.1, "asymmetry": 0.55}}}, "ground_state": {"method": "r²SCAN", "program": "dft", "energy_above_hull_meV_per_atom": 9, "magnetic_order": "antiferromagnetic"}, "notes_on_the_results": {"notes": ["By Löwdin's projections, O's p orbital along the axis of Vzz holds 1.62 electrons, and the two across it 1.68 each on average. These counts move charge from anions to cations, so they compare only between sites with like neighbours, and to about 0.03 electron. In our tests an imbalance of under 0.2 electron followed the gradient poorly.", "At Gd, Cr1, Cr2, Se1 and Se2, a coarser mesh of k-points may change the gradient by up to a quarter, or by 0.04 × 10²¹ V/m² where it is small.", "The remaining notes are on the crystal's structure and ground state.", "The ground state's bands, in r²SCAN, touch or overlap only slightly, and that functional can close a real gap."]}, "run_times": {"this_property": ["r²SCAN single point with electric field gradients, 2 runs (20 atoms, spin-polarised): 91 s (264 k-points) and 3.0 min (528 k-points) on 16 vCPUs (Intel Xeon).", "r²SCAN single point (20 atoms, 270 k-points, spin-polarised): 1.8 min on 16 vCPUs (Intel Xeon).", "Together these used 1.7 vCPU-hours."]}}